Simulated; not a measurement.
{"material": "TiPt₃ on Si(110)", "family": "metallic compounds on silicon and germanium", "design": {"semiconductor": "Si", "face": "(110)", "contact": "TiPt3"}, "name": "TiPt₃ on Si(110)", "semiconductor": "Si", "semiconductor_face": "(110)", "contact": "TiPt3", "contact_structure": "relaxed from COD 1539263", "contact_space_group": "Pm-3m", "spin": "none, so any magnetic order is left out", "terminating_element": null, "segregated_element": null, "method": "Periodic cells of alternating semiconductor and contact, each with two interfaces and its own orientation of the contact, which takes the strain. The learned potential PET-MAD chose each cell's endings and arrangement. Our DFT code then relaxed all but the semiconductor's middle in r²SCAN (PAW, 480 eV). A barrier joins r²SCAN's Fermi level to the bulk's HSE06 band edges through the electrostatic potential in that middle, with spin–orbit coupling in the valence edge. It and the interface energy are means of the cell's two interfaces. The interface energy is against the bulk semiconductor and the strained contact, whose strain energy is the learned potential's, at the chemical potentials given, and against the pure element for any added atoms. A relaxation has settled once its forces are under 0.12 eV/Å and the next step promises under 0.03 eV, or once they are under 0.35 eV/Å and two steps have gained under 0.03 eV.", "check_against_measurements": {"summary": "This method failed its comparison with measurements on such contacts. Against published barriers of 12 compound contacts on Si and Ge, half of them sputtered nitrides and most with one reading, it was 0.30 eV off (root mean square). The difference between two contacts was 0.36 eV off, which is worse than the 0.26 eV of predicting none, and had the right sign in only 7 of 18 pairs that differ by 0.2 eV or more. Three of the nitrides, including the worst miss, had an amorphous layer at the interface, which the calculation lacks, but it fails without them too. SiGe and interface energies are unchecked. So these values are this method's, and aren't known to be a real contact's.", "properties": {}}, "notes": ["every interface is clean and at 0 K; the search lets the outer 3 to 4 Å of each crystal mix, which for a reactive metal can take up most or all of the contact, as that may be only 11 Å thick", "the search is short and can miss the lowest arrangement, and the barriers have no image lowering or band bending", "the k-mesh is shifted to leave out the zone's centre, so states at a band's very edge aren't sampled; a negative barrier means that the Fermi level lies in the band, and its size is rough", "VASP supplied the band edges' small steps from the k-mesh to the true extrema, and the spin–orbit shift"], "caution": "Some of these results are doubtful; see the notes after them.", "electron_barrier_eV": 0.73, "hole_barrier_eV": 0.39, "hse06_band_gap_eV": 1.12, "interface_energy_J_per_m2": -0.45, "values_are": "means over the cells", "cells_without_a_result": 0, "barrier_standard_error_eV": 0.19, "barrier_standard_error_is": "from the difference between a cell's two interfaces", "chemical_potentials_against_the_elements_eV": {"Si": 0.0, "Ti": -1.84, "Pt": -0.61}, "cells": [{"contact_face": "(110)", "contact_strains_percent": [-1.9, -1.9], "area_angstrom2": 41.8, "formula": "Pt28Si51Ti6", "electron_barrier_eV": 0.73, "hole_barrier_eV": 0.39, "interface_energy_J_per_m2": -0.45, "rough_electron_barriers_at_the_semiconductors_upper_and_lower_faces_from_the_field_in_its_middle_eV": [0.91, 0.54], "k_mesh": [4, 4, 1], "largest_force_eV_per_angstrom": 0.088, "relaxation_settled": true, "thickest_mixed_layer_angstrom": 4.0, "contact_atoms": 34, "contact_atoms_over_3.6_angstrom_from_the_semiconductors": 8, "structure_from_the_learned_potential": {"lattice_angstrom": [[3.846, 5.44, 0.0], [-3.846, 5.44, 0.0], [-1.62, -2.084, 36.164]], "species": ["Ti", "Ti", "Pt", "Pt", "Pt", "Pt", "Pt", "Pt", "Si", "Si", "Si", "Si", "Pt", "Pt", "Pt", "Si", "Si", "Si", "Si", "Si", "Si", "Si", "Si", "Si", "Si", "Si", "Si", "Si", "Si", "Si", "Si", "Si", "Si", "Si", "Si", "Si", "Si", "Si", "Si", "Si", "Si", "Si", "Si", "Si", "Si", "Si", "Si", "Si", "Si", "Si", "Si", "Si", "Si", "Si", "Si", "Si", "Si", "Pt", "Si", "Pt", "Pt", "Pt", "Si", "Si", "Pt", "Pt", "Pt", "Si", "Si", "Ti", "Pt", "Pt", "Ti", "Pt", "Pt", "Pt", "Pt", "Pt", "Pt", "Ti", "Ti", "Pt", "Pt", "Pt", "Pt"], "cartesian_positions_angstrom": [[0.022, 8.533, -15.655], [0.02, 3.079, -15.628], [0.019, 0.286, -15.65], [0.021, 5.771, -15.653], [-1.909, 7.155, -14.104], [1.952, 7.155, -14.112], [-1.895, 4.397, -14.028], [1.925, 4.396, -14.03], [0.022, 0.687, -13.213], [0.023, 5.908, -13.234], [1.926, 2.897, -12.0], [-1.897, 2.889, -12.004], [0.017, 9.772, -11.825], [0.012, 4.177, -11.648], [0.013, 7.128, -11.116], [0.01, 0.008, -9.784], [0.012, 5.248, -9.553], [-1.909, 6.771, -9.603], [1.932, 6.769, -9.601], [0.006, 9.573, -7.769], [-1.888, 8.161, -7.71], [1.898, 8.161, -7.71], [0.006, 4.013, -7.597], [-1.915, 6.803, -5.777], [1.923, 6.803, -5.777], [-3.844, 5.44, -5.795], [0.003, 5.448, -5.748], [0.0, 9.519, -3.846], [0.0, 4.08, -3.846], [1.923, 2.72, -3.846], [-1.923, 2.72, -3.846], [-1.923, 6.8, -1.923], [1.923, 6.8, -1.923], [-3.846, 5.44, -1.923], [0.0, 5.44, -1.923], [0.0, 9.519, 0.0], [0.0, 4.08, 0.0], [-1.923, 8.159, 0.0], [-1.923, 2.72, 0.0], [-1.923, 6.8, 1.923], [1.923, 6.8, 1.923], [-3.846, 5.44, 1.923], [0.0, 5.44, 1.923], [0.0, 9.519, 3.846], [0.0, 4.08, 3.846], [-1.923, 8.159, 3.846], [-1.923, 2.72, 3.846], [-1.939, 6.793, 5.786], [1.93, 6.816, 5.803], [-3.863, 5.432, 5.761], [0.005, 5.472, 5.735], [-0.078, 9.464, 7.638], [0.04, 4.09, 7.609], [-1.904, 2.777, 7.729], [-1.958, 8.032, 7.804], [-0.062, 10.804, 9.566], [-0.148, 5.268, 9.638], [-1.969, 6.805, 9.867], [-1.526, 2.276, 10.045], [1.855, 5.623, 10.953], [-2.52, 4.153, 11.1], [0.28, 3.39, 11.119], [-0.986, 8.709, 11.136], [-1.213, 6.222, 12.078], [0.257, 0.961, 12.458], [0.197, 7.841, 13.137], [0.355, 5.11, 13.383], [0.311, 2.808, 13.803], [0.312, 10.052, 13.879], [2.208, 6.433, 14.716], [-1.621, 3.666, 14.87], [2.232, 3.688, 14.902], [-1.527, 6.447, 14.87], [0.326, 7.759, 16.295], [0.306, 2.307, 16.304], [0.317, 5.076, 16.278], [-3.532, 5.083, 16.313], [-1.592, 6.422, 17.727], [2.238, 6.417, 17.741], [-1.597, 3.703, 17.7], [2.243, 3.691, 17.71], [0.323, 5.054, 19.134], [-3.523, 5.057, 19.145], [0.318, 2.328, 19.143], [0.33, 7.767, 19.151]]}, "structure_relaxed_in_r2scan": {"lattice_angstrom": [[3.846, 5.44, 0.0], [-3.846, 5.44, 0.0], [-1.615, -1.995, 36.072]], "species": ["Ti", "Ti", "Pt", "Pt", "Pt", "Pt", "Pt", "Pt", "Si", "Si", "Si", "Si", "Pt", "Pt", "Pt", "Si", "Si", "Si", "Si", "Si", "Si", "Si", "Si", "Si", "Si", "Si", "Si", "Si", "Si", "Si", "Si", "Si", "Si", "Si", "Si", "Si", "Si", "Si", "Si", "Si", "Si", "Si", "Si", "Si", "Si", "Si", "Si", "Si", "Si", "Si", "Si", "Si", "Si", "Si", "Si", "Si", "Si", "Pt", "Si", "Pt", "Pt", "Pt", "Si", "Si", "Pt", "Pt", "Pt", "Si", "Si", "Ti", "Pt", "Pt", "Ti", "Pt", "Pt", "Pt", "Pt", "Pt", "Pt", "Ti", "Ti", "Pt", "Pt", "Pt", "Pt"], "cartesian_positions_angstrom": [[0.003, 8.409, -15.547], [0.004, 2.949, -15.545], [0.002, 0.184, -15.598], [0.006, 5.672, -15.601], [-1.946, 6.993, -14.047], [1.958, 6.997, -14.056], [-1.886, 4.223, -14.011], [1.892, 4.222, -14.01], [0.003, 0.545, -13.118], [0.006, 5.77, -13.191], [1.886, 2.746, -11.913], [-1.882, 2.759, -11.927], [-0.001, 9.655, -11.728], [0.008, 4.107, -11.559], [0.008, 6.994, -11.177], [-0.0, 0.007, -9.755], [-0.002, 5.314, -9.488], [-1.943, 6.799, -9.604], [1.941, 6.793, -9.596], [-0.001, 9.571, -7.752], [-1.901, 8.178, -7.706], [1.898, 8.177, -7.702], [-0.002, 4.021, -7.563], [-1.923, 6.812, -5.782], [1.922, 6.81, -5.78], [-3.847, 5.443, -5.793], [-0.001, 5.462, -5.737], [0.0, 9.519, -3.846], [0.0, 4.08, -3.846], [1.923, 2.72, -3.846], [-1.923, 2.72, -3.846], [-1.923, 6.8, -1.923], [1.923, 6.8, -1.923], [-3.846, 5.44, -1.923], [0.0, 5.44, -1.923], [0.0, 9.519, 0.0], [0.0, 4.08, 0.0], [-1.923, 8.159, 0.0], [-1.923, 2.72, 0.0], [-1.923, 6.8, 1.923], [1.923, 6.8, 1.923], [-3.846, 5.44, 1.923], [0.0, 5.44, 1.923], [0.0, 9.519, 3.846], [0.0, 4.08, 3.846], [-1.923, 8.159, 3.846], [-1.923, 2.72, 3.846], [-1.932, 6.798, 5.78], [1.932, 6.822, 5.791], [-3.857, 5.441, 5.75], [0.01, 5.475, 5.735], [-0.066, 9.477, 7.629], [0.043, 4.095, 7.617], [-1.898, 2.782, 7.715], [-1.946, 8.047, 7.784], [-0.054, 10.808, 9.581], [-0.159, 5.282, 9.653], [-1.969, 6.84, 9.849], [-1.501, 2.237, 10.014], [1.858, 5.597, 10.956], [-2.482, 4.144, 11.043], [0.289, 3.372, 11.152], [-0.996, 8.716, 11.15], [-1.144, 6.208, 12.026], [0.331, 0.902, 12.43], [0.229, 7.833, 13.14], [0.373, 5.112, 13.41], [0.29, 2.785, 13.73], [0.297, 10.026, 13.871], [2.23, 6.406, 14.667], [-1.627, 3.632, 14.852], [2.217, 3.645, 14.898], [-1.555, 6.421, 14.798], [0.312, 7.715, 16.285], [0.298, 2.286, 16.289], [0.294, 5.055, 16.273], [-3.535, 5.031, 16.298], [-1.62, 6.392, 17.696], [2.242, 6.389, 17.698], [-1.605, 3.67, 17.67], [2.228, 3.658, 17.678], [0.324, 5.027, 19.098], [-3.546, 5.021, 19.112], [0.298, 2.298, 19.115], [0.324, 7.734, 19.11]]}}], "notes_on_the_results": {"notes": ["the chemical potentials given are in the middle of the range that the two crystals allow; the search could add or remove atoms at those, as if from a reservoir, and the interface energy includes what that gained; had the two crystals been their only source, with pure elements left over, the same cells would give about 0.7 J/m², or less if those elements reacted in turn", "at hole barriers under 0.25 eV the Fermi level is inside r²SCAN's own valence band, whose holes may hold the barrier up", "in its cell the two crystals have mixed, so the interface isn't abrupt: the barrier there is that of the mixed layer found, and not of the contact's own crystal and face, and the interface energy includes the heat of that reaction, as far as this thin cell and short search let it go"]}, "run_times": ["structure search with the learned potential PET-MAD, 3 runs (85 to 134 atoms): 481 to 629 s each on 16 vCPUs (AMD EPYC).", "r²SCAN relaxation in our DFT code (85 atoms): 76 s on 16 vCPUs (Intel Xeon).", "r²SCAN single point in our DFT code (85 atoms): 210 s on 16 vCPUs (AMD EPYC)."]}